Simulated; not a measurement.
{"material": "amorphous In₃₇Mg₂₇Sn₁₉W₁₇ oxide", "nominal_atomic_percent": {"In": 13.63, "Mg": 9.94, "O": 63.17, "Sn": 7.0, "W": 6.26}, "how_its_cells_were_made": "The learned potential PET-MAD-S 1.6 cooled 6 melts of about 100 atoms (starting temperature 3000 to 3400 K) at 65 to 75 K/ps, with its pressure corrected to DFT's, to 45% of their starting temperature, and then to 300 K in a few ps. VASP, in r²SCAN+rVV10 without spin, then relaxed each glass's atoms and volume at 0 K. Springs kept the hot anions from pairing. So fast a quench leaves more disorder than a real glass has, and the composition may really crystallise or unmix.", "cell": "Number 4 of 6. One cell's values scatter about the glass's.", "atoms_in_the_cell": {"In": 14, "Mg": 10, "O": 63, "Sn": 7, "W": 6}, "structure": {"method": "A learned potential's quench, last relaxed in r²SCAN+rVV10 by our DFT code.", "cubic_cell_side_angstrom": 10.808, "positions_angstrom": {"In": [[8.98, 9.79, 4.88], [5.45, 10.0, 9.67], [0.41, 9.99, 2.57], [7.79, 2.12, 9.39], [2.71, 0.59, 4.79], [4.84, 3.43, 5.42], [4.28, 8.71, 6.83], [2.98, 0.99, 8.73], [4.97, 2.14, 1.24], [10.79, 0.26, 7.17], [10.07, 6.76, 4.15], [1.54, 8.13, 5.64], [3.27, 9.85, 1.05], [2.62, 4.57, 3.19]], "Mg": [[1.98, 8.61, 9.01], [4.54, 6.87, 0.39], [8.48, 2.89, 6.31], [9.65, 7.67, 7.42], [4.55, 6.87, 3.74], [1.65, 1.95, 1.72], [9.63, 4.66, 8.46], [4.81, 4.05, 9.18], [7.14, 4.95, 10.74], [3.63, 6.01, 6.46]], "O": [[6.08, 9.72, 7.53], [0.87, 4.85, 8.98], [1.11, 5.12, 0.87], [4.81, 1.35, 7.59], [3.13, 3.2, 1.68], [7.54, 1.32, 7.2], [4.03, 0.71, 10.71], [8.49, 3.11, 4.22], [6.54, 5.92, 3.6], [3.65, 9.77, 8.61], [9.5, 9.48, 6.86], [6.44, 0.71, 2.12], [9.66, 10.07, 10.55], [5.57, 8.55, 3.16], [1.17, 10.69, 8.98], [1.06, 2.66, 10.65], [10.46, 7.45, 1.15], [2.43, 8.01, 0.01], [6.94, 4.38, 5.7], [5.01, 8.8, 0.43], [7.0, 10.35, 5.04], [3.12, 3.03, 9.22], [3.84, 0.39, 2.83], [7.08, 0.29, 10.15], [4.46, 10.34, 5.45], [1.17, 0.2, 0.9], [10.76, 7.99, 9.14], [9.8, 1.58, 8.6], [6.04, 3.15, 10.48], [3.47, 5.33, 10.22], [2.89, 2.64, 5.12], [3.56, 6.3, 2.08], [8.17, 8.93, 1.28], [5.73, 1.61, 5.05], [7.84, 3.75, 8.1], [4.9, 4.43, 7.26], [1.53, 1.91, 7.2], [6.42, 6.42, 0.98], [3.5, 7.68, 5.13], [10.78, 6.84, 6.07], [9.08, 5.49, 2.86], [2.15, 8.86, 2.54], [6.18, 5.58, 9.08], [9.75, 1.16, 5.51], [2.12, 4.79, 6.68], [1.14, 6.15, 3.34], [10.7, 2.91, 2.09], [8.19, 7.56, 9.8], [1.11, 0.99, 3.47], [10.8, 8.84, 4.2], [7.77, 3.87, 1.66], [8.41, 6.16, 7.44], [9.3, 0.23, 2.85], [5.74, 3.37, 3.13], [10.3, 3.75, 6.78], [1.68, 10.17, 6.13], [8.33, 7.95, 3.97], [9.13, 4.85, 10.38], [9.06, 1.73, 0.37], [3.99, 5.14, 4.62], [0.65, 3.56, 4.45], [5.75, 6.88, 6.69], [2.67, 7.5, 7.53]], "Sn": [[10.15, 1.99, 3.76], [5.54, 10.49, 3.65], [10.77, 0.98, 10.22], [9.93, 4.52, 1.3], [7.16, 7.58, 2.39], [8.08, 0.14, 1.12], [1.74, 7.08, 1.63]], "W": [[9.6, 8.24, 10.52], [1.19, 3.42, 6.2], [6.08, 0.53, 6.58], [6.71, 5.48, 7.31], [2.0, 4.23, 10.15], [7.28, 4.27, 3.34]]}}, "density": {"method": "The volume that VASP's r²SCAN+rVV10 gave after the learned potential's quench.", "known_error": "It was 4% from the measured density (root mean square) in 45 oxide glasses and dense films.", "g_per_cm3": 6.3}, "thermal_conductivity": {"method": "Calculated by the harmonic theory of Allen and Feldman, in r²SCAN+rVV10 without spin, by our plane-wave PAW DFT code. That relaxed the cell's atoms again at its volume, to 0.003 eV/Å, and found its force constants by perturbation theory, at 500 eV and Γ. They were interpolated to 4×4×4 wavevectors, with the long-ranged forces of the Born charges. A mode's diffusivity sums its couplings to the others by the heat flux, and we gave that sum's delta function a Gaussian's standard deviation of 1.1 meV, which is four spacings of the lower half of the modes. The modes have Bose–Einstein statistics, and the structure is frozen at every temperature. Anharmonicity, the long free paths of sound waves, any electrons' heat and a film's interfaces are left out.", "known_error": "It usually reads low, and it failed its check on films. For about 55 bulk oxide glasses at room temperature, it gave a median 0.8 of the measured value, and 0.65 to 1.1 for eight in ten. About a quarter of those were measured as diffusivities, which we multiplied by our own heat capacities. For 19 oxide and nitride films the median was 0.8 too, but that range was 0.5 to 1.6, and it predicted the changes between one laboratory's films no better than assuming none. In–Zn and In–Ga–Zn oxides read 0.45 to 0.75, and no oxide of Hf or Zr could be checked. Other temperatures are nearly unchecked, and the cold values can be much lower still, as Si₃N₄'s was at 100 K.", "at_300_k_w_per_m_k": 0.775, "along_x_y_and_z_at_300_k_w_per_m_k": [0.805, 0.742, 0.779], "by_temperature_w_per_m_k": {"100 K": 0.418, "150 K": 0.561, "200 K": 0.66, "250 K": 0.728, "300 K": 0.775, "400 K": 0.833, "500 K": 0.865, "600 K": 0.884}}, "dielectric_response": {"method": "Perturbation theory in r²SCAN+rVV10 by our DFT code, on a shifted 2×2×2 mesh, with the ions' part from the harmonic modes at Γ. One soft mode can dominate that part in a cell.", "known_error": "These weren't themselves checked against measurements. In 356 oxide cells both constants were a median 2% above those of a method in VASP, whose static constant erred by about 25% against measured oxides. That one was 1.6 to 1.8 times too high for five of nine films with much La or Zr, and only 0.4 to 0.6 of the four highest measured constants, those of Nb₂O₅, SrTa₂O₆, LaLuO₃ and a bismuth borate.", "electronic_dielectric_constant": 4.04, "static_dielectric_constant": 18.2, "mean_born_charges_e": {"In": 3.25, "Mg": 2.24, "O": -2.05, "Sn": 4.04, "W": 5.47}}, "run_times": ["r²SCAN+rVV10 relaxation, perturbation theory with a field and Allen–Feldman sums in our DFT code (100 atoms): 709 s on 16 vCPUs (AMD EPYC)."]}